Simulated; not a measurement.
{"formula": "MnAu2", "space_group": "I4/mmm", "property": "optical response and colour of a metal", "method": {"name": "r²SCAN", "program": "dft", "known_error": "In our tests on 21 metals, its reflectance near 633 nm missed the measured one by 4 percentage points in the median, but by 19 to 28 in copper, TiN and AuAl₂, and in an earlier test by 38 in VN."}, "notes": ["The spectrum is that of independent particles, without local fields or spin–orbit coupling. The free electrons' damping isn't calculated, but taken as 0.1 eV. The transitions between bands are smeared by 0.1 eV, and their lifetimes, which would smooth peaks and dips, are left out.", "A reflectance is a flat surface's at normal incidence, and the colour is that of its mirror reflection in daylight. They and ε are means over polarisations. The film is free-standing and has that mean ε, and the sunlight is AM1.5G. The sphere is far smaller than the wavelength, and a value for a range is a mean over photon energy. The dip is the lowest clear local minimum from 390 to 750 nm, and its place is only rough.", "r²SCAN puts the filled d bands of Au too high, so any transitions from them begin too low, in a true metal by some tenths of an eV. These are the figures of the magnetic order that is given, and can change much with that order. The plasma energy and colour can be far off if the moments are false.", "The lowest plasmon is taken as the first energy at which ε₁ rises through zero with an ε₂ under 2, or under 5 if that zero is sharp.", "The remaining notes are on the crystal's structure and ground state.", "r²SCAN can give a metal moments that are too large, or that the real one lacks, and can choose the wrong order.", "r²SCAN's large moments on Mn made several metals' volumes over 5% too large in our tests."], "caution": "The crystal's structure or ground state is in some doubt; see the notes after the results.", "structure": {"cell": {"a": 3.387, "c": 8.754}, "sites": [["Mn", "2a", 0, 0, 0], ["Au", "4e", 0, 0, 0.3396]], "relaxed_in": "r²SCAN", "starting_structure": "a calculated one from the Materials Project"}, "values": {"unscreened_plasma_energy_of_free_electrons_eV": 6.93, "least_unscreened_plasma_energy_over_polarisations_eV": 6.84, "polarisation_of_plasmon_and_onset": "none, as they are those of the mean ε", "lowest_plasmon_eV": null, "interband_onset_eV": null, "reflectance_percent": {"450 nm": 42, "550 nm": 46, "633 nm": 44, "650 nm": 47}, "permittivity_at_633_nm": {"ε1": -1.6, "ε2": 8.5}, "dip_in_reflectance": {"wavelength_nm": 400, "reflectance_percent": 34}, "interband_ε2": {"0.5 eV": 21, "0.75 eV": 22, "1 eV": 9.4, "1.25 eV": 6.9, "1.5 eV": 8.9, "2 eV": 8.4, "3 eV": 7.7, "5 eV": 9.4}, "plasmonic_quality_−ε1/ε2_at_633_nm": 0.18, "colour_CIELAB": {"L*": 73, "a*": -5, "b*": 3, "C*": 6}, "sunlight_absorbed_by_an_opaque_piece_percent": 37, "daylight_through_a_10_nm_film_percent": 38, "width_of_hyperbolic_range_eV": 0.0, "absorption_of_a_small_sphere_in_water_um2_per_um3": {"400 to 700 nm": 25, "700 to 1350 nm": 7.0}, "mean_interband_ε2_from_800_to_2500_nm": 13}, "ground_state": {"method": "r²SCAN", "program": "dft", "energy_above_hull_meV_per_atom": 0, "magnetic_order": "ferromagnetic", "kind_of_order_is_decided_in_this_method": false}, "notes_on_the_results": {"notes": ["The free electrons' plasma energy is 6.93 eV (7.0 across c and 6.8 along c). The mean ε₁ first rises through zero at 2.06 eV, but with an ε₂ of 9.9 that is too damped to count as a plasmon. The mean ε has no plasmon up to 24 eV.", "Up to 8 eV, the mean ε₂ of the transitions between bands has local peaks of 12 at 2.3 eV and 11 at 4.5 eV. It is already over 1 at 0.3 eV, the lowest energy that is looked at, so no onset is given.", "At 633 nm, depending on the polarisation, it reflects 42% across c and 48% along c, a contrast of 6 points.", "Between 0.5 and 5 eV, a small sphere of it in water absorbs with its most prominent peak at 1.88 eV, where its cross-section for each volume is 26 μm² per μm³ and ε is −3.3 + 7.0i for the polarisation that absorbs most. By 5 eV that cross-section has risen further, to 54. The sphere's plasmon needs ε₁ near −3.5 and a small ε₂.", "From 2.03 eV to 2.28 eV, ε₁ is negative for one polarisation and positive for another. But to count as hyperbolic it has to be larger in size than ε₂ in both, and no such range is 0.05 eV wide. Within that stretch it comes nearest at 2.13 eV, where ε is 0.94 + 11i across c and −1.1 + 12i along c.", "The remaining notes are on the crystal's structure and ground state.", "The magnetic order is undecided, since the lowest states are too close to rank with confidence."]}, "run_times": {"this_property": ["r²SCAN single point with independent-particle optics (3 atoms, 4,608 k-points, 21 empty bands, spin-polarised): 11 min on 4 vCPUs (AMD EPYC)."]}}